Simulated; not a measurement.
{"formula": "Nb4C2BiAs", "space_group": "P-6m2", "property": "Bader charges", "method": {"name": "r²SCAN, with Bader's analysis of the density", "program": "our DFT code", "known_error": "In our tests on over 100 crystals, our DFT code's and VASP's mean charges of an element differed by 0.01 e in the median, and by about 0.3 e at most, in perchlorates, where our DFT code's match a calculation with all the electrons."}, "notes": ["Sites are numbered by element in the order of the structure's list, and are given only where an element's atoms differ by 0.05 e or more.", "A Bader charge is not an oxidation state: in a salt it's usually smaller, and in an alloy it also counts how the atoms share the space.", "Our own script averages the atoms' charges, and gives any maximum of the density on a bond between two like atoms of a non-metal or metalloid to those atoms.", "Electrons between the atoms, as in an electride, count as an atom's unless the density has a maximum there.", "The values leave out spin–orbit coupling."], "values": {"mean_charges_e": {"Nb": 1.4, "C": -1.88, "Bi": -0.68, "As": -1.14}, "charges_of_unlike_sites_e": {"Nb1": 1.49, "Nb2": 1.3}, "mean_basin_volumes_Å3": {"Nb": 13.2, "C": 12.2, "Bi": 26.5, "As": 20.5}}, "structure": {"cell": {"a": 3.364, "c": 12.689}, "sites": [["Nb", "2g", 0, 0, 0.356], ["Nb", "2h", "1/3", "2/3", 0.1828], ["C", "2i", "2/3", "1/3", 0.265], ["Bi", "1a", 0, 0, 0], ["As", "1d", "1/3", "2/3", 0.5]], "relaxed_in": "r²SCAN", "starting_structure": "a calculated one from the Open Quantum Materials Database"}, "ground_state": {"method": "r²SCAN", "program": "our DFT code", "energy_above_hull_meV_per_atom": 84, "magnetic_order": "none"}, "run_times": {"this_property": ["Our DFT code, r²SCAN single point with Bader charges (8 atoms, 900 k-points): 32 s on 4 vCPUs (Intel Xeon)."]}}